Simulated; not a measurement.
{"formula": "Ca2Ga5Al3", "space_group": "P-4m2", "property": "optical response and colour of a metal", "method": {"name": "r²SCAN", "program": "dft", "known_error": "In our tests on 21 metals, its reflectance near 633 nm missed the measured one by 4 percentage points in the median, but by 19 to 28 in copper, TiN and AuAl₂, and in an earlier test by 38 in VN."}, "notes": ["The spectrum is that of independent particles, without local fields or spin–orbit coupling. The free electrons' damping isn't calculated, but taken as 0.1 eV. The transitions between bands are smeared by 0.1 eV, and their lifetimes, which would smooth peaks and dips, are left out.", "A reflectance is a flat surface's at normal incidence, and the colour is that of its mirror reflection in daylight. They and ε are means over polarisations. The film is free-standing and has that mean ε, and the sunlight is AM1.5G. The sphere is far smaller than the wavelength, and a value for a range is a mean over photon energy.", "The lowest plasmon is taken as the first energy at which ε₁ rises through zero with an ε₂ under 2, or under 5 if that zero is sharp. The strongest peak of energy loss can lie far higher. Over 8 eV ε₁ often grazes zero, so the plasmon can be many eV wide, and another zero could have counted. Its energy hasn't been tested against measurement."], "structure": {"cell": {"a": 4.34, "c": 10.779}, "sites": [["Ca", "2g", 0, 0.5, 0.244], ["Ga", "1a", 0, 0, 0], ["Ga", "1b", 0.5, 0.5, 0], ["Ga", "1c", 0.5, 0.5, 0.5], ["Ga", "2g", 0, 0.5, 0.8675], ["Al", "1d", 0, 0, 0.5], ["Al", "2g", 0, 0.5, 0.6374]], "relaxed_in": "r²SCAN", "starting_structure": "a calculated one from the Alexandria database"}, "values": {"unscreened_plasma_energy_of_free_electrons_eV": 4.76, "least_unscreened_plasma_energy_over_polarisations_eV": 2.3, "polarisation_of_plasmon_and_onset": "across c", "lowest_plasmon_eV": 13.43, "interband_onset_eV": null, "reflectance_percent": {"450 nm": 65, "550 nm": 62, "633 nm": 61, "650 nm": 60}, "permittivity_at_633_nm": {"ε1": 4.6, "ε2": 35}, "interband_ε2": {"0.5 eV": 34, "0.75 eV": 19, "1 eV": 18, "1.25 eV": 19, "1.5 eV": 24, "2 eV": 35, "3 eV": 26, "5 eV": 4.8}, "colour_CIELAB": {"L*": 83, "a*": 1, "b*": -2, "C*": 3}, "sunlight_absorbed_by_an_opaque_piece_percent": 37, "daylight_through_a_10_nm_film_percent": 13, "width_of_hyperbolic_range_eV": 0.32, "absorption_of_a_small_sphere_in_water_um2_per_um3": {"400 to 700 nm": 8.5, "700 to 1350 nm": 4.3}, "mean_interband_ε2_from_800_to_2500_nm": 21}, "ground_state": {"method": "r²SCAN", "program": "dft", "energy_above_hull_meV_per_atom": 65, "magnetic_order": "none"}, "notes_on_the_results": {"notes": ["The free electrons' plasma energy is 4.76 eV (5.6 across c and 2.3 along c). The plasmon is given for light polarised across c, where the crystal conducts best. That polarisation's ε₁ first rises through zero at 1.42 eV, but with an ε₂ of 21 that is too damped to count as a plasmon. The lowest zero that is sharp, or has little loss, is the plasmon at 13.43 eV.", "Up to 8 eV, the mean ε₂ of the transitions between bands has a local peak of 35 at 2.0 eV. For light polarised across c, the ε₂ of the transitions between bands is already over 1 at 0.3 eV, the lowest energy that is looked at, so no onset is given. A clear window, in which it stays under 1 just above the plasmon, is looked for only where the plasmon lies under 5 eV.", "The absorption of a small sphere of it in water has no strong, clear peak between 0.5 and 5 eV, but rises to 78 μm² per μm³ by 5 eV. The sphere's plasmon needs ε₁ near −3.5 and a small ε₂.", "From 0.65 eV to 0.97 eV the crystal is hyperbolic: ε₁ is negative for one polarisation and positive for another, and in both larger in size than ε₂. The loss matters least at 0.80 eV, where ε is −46 + 27i across c and 21 + 12i along c. Its lower end is set by the positive ε₁, and just beyond it ε is 12 + 12i along c. Its upper end is set by the negative ε₁, and just beyond it ε is −23 + 23i across c."]}, "run_times": {"this_property": ["r²SCAN single point with independent-particle optics (10 atoms, 294 k-points, 147-point k-mesh for the optics, 117 bands, k·p interpolation between the k-points): 2.0 min on 4 vCPUs (Intel Xeon)."]}}